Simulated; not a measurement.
{"formula": "Na3Ca3InP4", "space_group": "P6_3mc", "property": "lattice thermal conductivity", "of": {"temperature_K": 600}, "method": {"name": "the phonons' Boltzmann equation with three-phonon, four-phonon and isotope scattering, and wave-like tunnelling between branches, on forces from r²SCAN", "program": "The DFT code, phono3py 4.13 and FourPhonon 1.3, with our own scripts for the force constants", "known_error": "In our tests near 300 K, some in PBEsol, crystals that were too anharmonic for this method or had imaginary modes came out at 0.3 to 4 times the measured value."}, "notes": ["An element's sites are numbered in the order in which the structure lists them.", "Wavevectors q are in the reciprocal axes of the conventional cell.", "The remaining notes are on the crystal's structure and ground state.", "The gap in r²SCAN is typically 20 to 30% too narrow, by our tests."], "caution": "Some of these results are doubtful; see the notes after them.", "values": {"conductivity_W_per_m_K": null}, "structure": {"cell": {"a": 9.354, "c": 7.103}, "sites": [["Na", "6c", 0.1364, 0.8636, 0], ["Ca", "6c", 0.472, 0.528, 0.3372], ["In", "2b", "1/3", "2/3", 0.7171], ["P", "2b", "1/3", "2/3", 0.0799], ["P", "6c", 0.1862, 0.8138, 0.5988]], "relaxed_in": "r²SCAN", "starting_structure": "a measured one from the Crystallography Open Database"}, "ground_state": {"method": "r²SCAN", "program": "dft", "energy_above_hull_meV_per_atom": 5, "magnetic_order": "none"}, "notes_on_the_results": {"notes": ["The conductivity isn't settled, since at 600 K the calculated widths of its phonons are on average 11.4% of their frequencies, and we trust this perturbation theory only up to 8%. The fitted force constants give no imaginary phonon.", "The solution itself came to 0.75 W/(m K), as a mean over directions. That and the figures below may be far off, and count as no values. In our tests, crystals that were too anharmonic mostly came out at 0.4 to 0.9 times their measured conductivities, but CuI at 4 times. The force constants were fitted to the forces in 64 randomly displaced supercells, with Born charges found by perturbation theory with r²SCAN.", "By direction, the solution came to 0.70 W/(m K) in the plane of a and b, and 0.85 along c.", "The heat capacity is 1.66 MJ/(m³ K). In displacements as large as classical thermal motion's, the cubic forces are 29% of the harmonic ones. The strongest bonds set that figure, which says little of a loosely held atom. Over all the modes, most of which carry little heat, the phonons' widths are on average 11.4% of their frequencies. Four-phonon collisions make 20% of the scattering of those that carry the heat.", "Half of the heat is carried by phonons below 36 cm⁻¹, and nine tenths below 173, in a spectrum that reaches 348 and whose widest gap runs from 270 to 301. Half is carried by free paths of over 9.5 nm, in modes that hold 0.34% of the heat capacity. Half is carried by phonons that are faster than 2.5 km/s, and half by those that live longer than 3.6 ps. These medians follow whichever modes still carry the heat, so more scattering can raise them.", "By frequency, in steps of 25 cm⁻¹ from zero, the shares of the heat are 17, 53, 9, 3, 3, 3, 3, 2 and 3%, with 5% above 225. By branch, counted from the lowest at each wavevector, the first 6 carry 17, 31, 28, 1, 1 and 1%, and the other 60 together 22%.", "These are the 8 modes with the largest shares of the heat on this mesh of 441 wavevectors, each with its number of equivalent wavevectors, its frequency, speed and lifetime, and their joint share: branch 3 at q = (1/7, 0, 1/9), ×12, 37 cm⁻¹, 4.5 km/s, 4.3 ps, 8.5%; branch 3 at q = (0, 0, 1/9), ×2, 29 cm⁻¹, 5.5 km/s, 14 ps, 7.7%; branch 2 at q = (1/7, 0, 1/9), ×12, 25 cm⁻¹, 3.1 km/s, 8.1 ps, 7.4%; branch 2 at q = (1/7, 0, 0), ×6, 15 cm⁻¹, 2.5 km/s, 16 ps, 5.8%; branch 3 at q = (1/7, 0, 0), ×6, 28 cm⁻¹, 4.6 km/s, 4.1 ps, 5.2%; branch 1 at q = (1/7, 0, 1/9), ×12, 19 cm⁻¹, 2.3 km/s, 5.7 ps, 3.0%; branch 1 at q = (0, 0, 1/9), ×2, 13 cm⁻¹, 2.5 km/s, 24 ps, 2.7%; branch 2 at q = (0, 0, 1/9), ×2, 13 cm⁻¹, 2.5 km/s, 24 ps, 2.7%. The modes nearest Γ also stand for the longer waves that the mesh misses, so their shares, and those of the lowest frequencies, depend on the mesh. The four-phonon rates are sampled at random, so the lifetime and share of a mode that is scattered mostly that way can be far off.", "It would be 13% higher without four-phonon scattering, the same with one isotope of each element, and the same by relaxation times, which treat every collision as resisting the flow. Tunnelling between modes gives 55% of it, or 0.41 W/(m K), which is left out of the shares of the heat above. Our own correction for the longest sound waves, which phono3py's mesh samples poorly, gives 8% of the conductivity. In grains of 100 nm, whose walls scatter every phonon, it is 0.69 W/(m K), or 92% as much. That includes 0.41 W/(m K) of tunnelling, which was calculated again with the walls' scattering added to the modes' widths. Of the heat in those grains, tunnelling aside, half is carried below 37 cm⁻¹ and nine tenths below 191, and the lowest three branches carry 71%. With tunnelling, the conductivity within such a grain is 0.67 W/(m K) along a, 0.67 along b and 0.75 along c. Tunnelling isn't calculated again for the mean values without four-phonon scattering and with one isotope of each element, but is held at 0.41 W/(m K).", "By the fitted force constants, the lowest optical mode at Γ is 59 cm⁻¹, with 45% of its kinetic energy on Ca, 35% on P (25% on P1 and 10% on P2) and 17% on Na; and the lowest mode of the waves that double the cell, at M, is 36 cm⁻¹, with 47% of its kinetic energy on Ca, 36% on P (19% on P1 and 17% on P2) and 16% on Na. Under 40 cm⁻¹ the fit can be off by tens of cm⁻¹, and can hide a weak instability. A mode can be low because its atoms are heavy, so these shares needn't show which atom is held most loosely.", "At 600 K its phonons are strongly damped. Heat then also shifts their frequencies, which is left out, and can change the value by a third or more.", "A separate calculation of its harmonic spectrum, by frozen waves, found no imaginary mode at its own wavevectors."]}, "run_times": {"this_property": ["Drawing of randomly displaced supercells: 2 s on 4 vCPUs (Intel Xeon).", "r²SCAN single point, 68 runs: from 7 s (66 atoms, 4 k-points) to 73 s (110 atoms, 2×2×2 k-mesh) on 16 vCPUs, summing to 22 min.", "r²SCAN DFPT permittivity and Born charges with their ground state (22 atoms, 80 k-points, further k-points of its own for the field's response): 81 s on 16 vCPUs (Intel Xeon).", "phono3py and FourPhonon, phonon Boltzmann transport with three-phonon scattering and randomly sampled four-phonon processes, after a fit of force constants to given forces (22 atoms, 441 three-phonon q-points): 4.3 min on 16 vCPUs (Intel Xeon).", "Together these used 7.3 vCPU-hours."]}}